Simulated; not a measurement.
{"formula": "Y4AgBiS8", "space_group": "R3m", "property": "band gap under pressure", "method": {"name": "r²SCAN+rVV10, from cells of slightly less and more volume with the shape and atoms relaxed, at 0 K", "program": "dft", "known_error": "In our tests of r²SCAN on nine mostly stiff crystals without moments, the gap's dE/d ln V was on average 1.0 eV from the measured one and its dE/dP 7 meV per GPa, though a soft crystal's error per GPa can be many times that."}, "notes": ["The slopes leave out spin–orbit coupling, which can change them.", "The remaining notes are on the crystal's structure and ground state.", "r²SCAN+rVV10 puts Cu's and Ag's filled d levels too high, so such a compound's gap is typically 0.6 to 1.1 eV too narrow, and can close.", "With spin–orbit coupling a gap in r²SCAN+rVV10 is usually too narrow, so it needn't be nearer the real one than the gap without."], "caution": "Some of these results are doubtful; see the notes after them.", "values": {"gap_slope_with_pressure_meV_per_GPa": -39.5, "gap_slope_with_log_volume_eV": 2.51, "least_direct_gap_slope_with_log_volume_eV": 0.87, "hydrostatic_bulk_modulus_GPa": 63.7}, "structure": {"cell": {"a": 7.982, "c": 19.795}, "sites": [["Ag", "3a", 0, 0, 0], ["Y", "3a", 0, 0, 0.2557], ["Y", "9b", 0.1708, 0.8292, 0.4626], ["Bi", "3a", 0, 0, 0.6383], ["S", "3a", 0, 0, 0.3885], ["S", "3a", 0, 0, 0.871], ["S", "9b", 0.1599, 0.8401, 0.7172], ["S", "9b", 0.1748, 0.8252, 0.2074]], "relaxed_in": "r²SCAN+rVV10", "starting_structure": "a calculated one from the Alexandria database"}, "ground_state": {"method": "r²SCAN+rVV10", "program": "dft", "energy_above_hull_meV_per_atom": 63, "band_gap_eV": 2.31, "band_gap_with_spin_orbit_eV": 2.12, "magnetic_order": "none"}, "notes_on_the_results": {"notes": ["With 2% less and more volume (steps of 0.02 in ln V), and the shape and atoms relaxed, the pressure changes by +1.33 and −1.21 GPa, which is a bulk modulus of 63.7 GPa. Each 1% of volume changes a by 0.35% and c by 0.30%.", "The r²SCAN+rVV10 gap changes by −53 meV when squeezed and by +48 meV when stretched, so dE/d ln V is 2.51 eV and dE/dP is −39.5 meV per GPa.", "The least direct gap changes by −19 meV when squeezed and by +16 meV when stretched, so its dE/d ln V is 0.87 eV and its dE/dP is −13.7 meV per GPa.", "A slope of under 1 eV in the volume is within the method's error, so even its sign is unsure."]}, "run_times": {"this_property": ["r²SCAN+rVV10 relaxation in a fixed cell, 5 runs (14 atoms, 5×5×5 k-mesh): from 9 s (1 step) to 28 s (6 steps) on 16 vCPUs (AMD EPYC), summing to 98 s.", "r²SCAN+rVV10 single point with band energies, 3 runs (14 atoms, 3×3×3 k-mesh, bands at 15 k-points): 12 to 13 s each on 4 vCPUs (AMD EPYC), summing to 37 s.", "Together these used 29 vCPU-minutes."]}}